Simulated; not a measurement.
{"formula": "Ag2ZnGeS4", "space_group": "Pmn2_1", "property": "lattice thermal conductivity", "of": {"temperature_K": 600}, "method": {"name": "the phonons' Boltzmann equation with three-phonon, four-phonon and isotope scattering, and wave-like tunnelling between branches, on forces from r²SCAN", "program": "The DFT code, phono3py 4.13 and FourPhonon 1.3, with our own scripts for the force constants", "known_error": "In our tests near 300 K, some in PBEsol, crystals that were too anharmonic for this method or had imaginary modes came out at 0.3 to 4 times the measured value."}, "notes": ["The crystal is taken as perfectly ordered, and any mixing of its elements on one kind of site, as in a solid solution, would usually lower the conductivity, and greatly if their masses differ widely.", "Wavevectors q are in the reciprocal axes of the conventional cell.", "The remaining notes are on the crystal's structure and ground state.", "r²SCAN puts Cu's and Ag's filled d levels too high, so such a compound's gap is typically 0.6 to 1.1 eV too narrow, and can close."], "caution": "Some of these results are doubtful; see the notes after them.", "structure": {"cell": {"a": 7.454, "b": 7.086, "c": 6.503}, "sites": [["Ag", "4b", 0.242, 0.1668, 0], ["Zn", "2a", 0, 0.3572, 0.4791], ["Ge", "2a", 0, 0.6607, 0.9846], ["S", "2a", 0, 0.3774, 0.8408], ["S", "2a", 0, 0.6516, 0.3269], ["S", "4b", 0.2446, 0.823, 0.8866]], "relaxed_in": "r²SCAN", "starting_structure": "a calculated one from the Alexandria database"}, "values": {"conductivity_W_per_m_K": null}, "ground_state": {"method": "r²SCAN", "program": "dft", "energy_above_hull_meV_per_atom": 13, "magnetic_order": "none"}, "notes_on_the_results": {"notes": ["The conductivity isn't settled, since in displacements as large as thermal motion's at 600 K the cubic forces are 31.2% of the harmonic ones, and we trust force constants of the lattice at rest only up to 30%. The fitted force constants give no imaginary phonon.", "Its phonons' widths are on average 9.2% of their frequencies, where we trust this perturbation theory only up to 8%. Without four-phonon scattering, whose calculated rates are unsure once they are so high, the mean width would be 5.8%. The solution itself came to 0.63 W/(m K), as a mean over directions. That and the figures below may be far off, and count as no values. In our tests, crystals that were too anharmonic mostly came out at 0.4 to 0.9 times their measured conductivities, but CuI at 4 times. The force constants were fitted to the forces in 86 randomly displaced supercells, with Born charges found by perturbation theory with r²SCAN.", "By direction, the solution came to 0.84 W/(m K) along a, 0.47 along b and 0.57 along c.", "The heat capacity is 1.88 MJ/(m³ K). In displacements as large as classical thermal motion's, the cubic forces are 31% of the harmonic ones. The strongest bonds set that figure, which says little of a loosely held atom. Over all the modes, most of which carry little heat, the phonons' widths are on average 9.2% of their frequencies, and would be 5.8% without four-phonon scattering. Four-phonon collisions make 36% of the scattering of those that carry the heat.", "Half of the heat is carried by phonons below 28 cm⁻¹, and nine tenths below 115, in a spectrum that reaches 408 and whose widest gap runs from 311 to 346. Half is carried by free paths of over 13 nm, in modes that hold 0.38% of the heat capacity. Half is carried by phonons that are faster than 1.7 km/s, and half by those that live longer than 5.5 ps. These medians follow whichever modes still carry the heat, so more scattering can raise them.", "By frequency, in steps of 25 cm⁻¹ from zero, the shares of the heat are 44, 24, 9, 9, 5, 1, 1, 1, 1 and 1%, with 5% above 250. By branch, counted from the lowest at each wavevector, the first 6 carry 24, 29, 8, 4, 1 and 0%, and the other 42 together 33%.", "These are the 8 modes with the largest shares of the heat on this mesh of 441 wavevectors, each with its number of equivalent wavevectors, its frequency, speed and lifetime, and their joint share: branch 2 at q = (1/7, 0, 0), ×2, 12 cm⁻¹, 1.9 km/s, 74 ps, 6.3%; branch 1 at q = (1/7, 0, 0), ×2, 12 cm⁻¹, 2.0 km/s, 58 ps, 5.4%; branch 2 at q = (0, 0, 1/9), ×2, 10 cm⁻¹, 1.7 km/s, 81 ps, 4.8%; branch 3 at q = (0, 1/7, 0), ×2, 30 cm⁻¹, 4.2 km/s, 9.4 ps, 4.2%; branch 1 at q = (0, 1/7, 1/9), ×4, 15 cm⁻¹, 1.6 km/s, 29 ps, 3.1%; branch 1 at q = (0, 1/7, 0), ×2, 11 cm⁻¹, 1.6 km/s, 49 ps, 3.0%; branch 2 at q = (0, 1/7, 1/9), ×4, 19 cm⁻¹, 2.2 km/s, 15 ps, 3.0%; branch 1 at q = (1/7, 0, 1/9), ×4, 15 cm⁻¹, 1.9 km/s, 19 ps, 2.6%. The modes nearest Γ also stand for the longer waves that the mesh misses, so their shares, and those of the lowest frequencies, depend on the mesh. The four-phonon rates are sampled at random, so the lifetime and share of a mode that is scattered mostly that way can be far off.", "It would be 54% higher without four-phonon scattering, the same with one isotope of each element, and the same by relaxation times. Tunnelling between modes gives 31% of it, or 0.19 W/(m K), which is left out of the shares of the heat above. Our own correction for the longest sound waves, which phono3py's mesh samples poorly, gives 13% of the conductivity. In grains of 100 nm, whose walls scatter every phonon, it is 0.53 W/(m K), or 84% as much. That includes 0.19 W/(m K) of tunnelling, which was calculated again with the walls' scattering added to the modes' widths. Of the heat in those grains, tunnelling aside, half is carried below 36 cm⁻¹ and nine tenths below 151, and the lowest three branches carry 51%. With tunnelling, the conductivity within such a grain is 0.71 W/(m K) along a, 0.40 along b and 0.49 along c. Tunnelling isn't calculated again for the mean values without four-phonon scattering and with one isotope of each element, but is held at 0.19 W/(m K).", "By the fitted force constants, the lowest optical mode at Γ is 32 cm⁻¹, moving the atoms mostly along a, with 89% of its kinetic energy on Ag and 11% on S; and the lowest mode of the waves that double the cell, at q = (0, 1/2, 0), is 27 cm⁻¹, moving the atoms mostly along a, with 58% of its kinetic energy on Ag, 20% on S, 12% on Ge and 11% on Zn. Under 40 cm⁻¹ the fit can be off by tens of cm⁻¹, and can hide a weak instability. A mode can be low because its atoms are heavy, so these shares needn't show which atom is held most loosely.", "At 600 K its phonons are strongly damped. Heat then also shifts their frequencies, which is left out, and can change the value by a third or more.", "A separate calculation of its harmonic spectrum, by frozen waves, found no imaginary mode at its own wavevectors.", "The remaining notes are on the crystal's structure and ground state.", "The crystal lies 13 meV per atom above another structure of this formula, one from the Materials Project in space group I-4."]}, "run_times": {"this_property": ["Drawing of randomly displaced supercells: 2 s on 4 vCPUs (Intel Xeon).", "r²SCAN single point, 90 runs: from 8 s (48 atoms, 6 k-points) to 41 s (80 atoms, 12 k-points) on 16 vCPUs, summing to 24 min.", "r²SCAN DFPT permittivity and Born charges with their ground state (16 atoms, 72 k-points, 294-point k-mesh for the density and further k-points of its own for the field's response): 2.5 min on 16 vCPUs (AMD EPYC).", "phono3py and FourPhonon, phonon Boltzmann transport with three-phonon scattering and randomly sampled four-phonon processes, after a fit of force constants to given forces (16 atoms, 441 three-phonon q-points): 5.4 min on 16 vCPUs (AMD EPYC).", "Together these used 8.6 vCPU-hours."]}}